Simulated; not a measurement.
{"formula": "TaV2", "space_group": "Fd-3m", "property": "relaxed structure and ground state", "method": {"name": "r²SCAN+rVV10", "program": "dft", "spin_orbit_shift_from": {"band gap": "r²SCAN+rVV10+SOC", "formation energy": "r²SCAN+rVV10+SOC"}, "in_general": "The crystal is relaxed with density functional theory in a plane-wave PAW code, using r²SCAN+rVV10, with spin. That is r²SCAN, a meta-GGA functional, with the nonlocal rVV10 term for dispersion forces. DFT starts from a learned potential's guess (PET-MAD or PET-OMat) where that lies near the starting structure, and from the starting structure too where the guess goes far. A few collinear magnetic orders are tried wherever a moment survives, and the relaxation keeps the starting symmetry unless such an order lowers it. All this is at 0 K, for perfectly ordered crystals, without zero-point energy, spin–orbit coupling or a Hubbard U."}, "values": {"volume_Å3_per_atom": 14.8, "density_g_per_cm3": 10.58, "formation_energy_eV_per_atom": -0.121, "cohesive_energy_eV_per_atom": 6.19, "band_gap_eV": 0.0, "formation_energy_with_spin_orbit_eV_per_atom": -0.129, "band_gap_with_spin_orbit_eV": 0.0, "magnetic_order": "none"}, "structure": {"origin_choice": 2, "cell": {"a": 7.081}, "sites": [["Ta", "8a", 0.125, 0.125, 0.125], ["V", "16d", 0.5, 0.5, 0.5]], "relaxed_in": "r²SCAN+rVV10", "starting_structure": "a measured one from the Crystallography Open Database", "before_relaxation": {"space_group": "Fd-3m", "origin_choice": 2, "cell": {"a": 7.16}, "sites": [["Ta", "8a", 0.125, 0.125, 0.125], ["V", "16d", 0.5, 0.5, 0.5]]}}, "measured": ["Measured at an unlisted temperature: a = 7.160 Å (Vestnik Moskovskogo Universiteta, Khimiya 11, 696, 1970; COD 1527465). The relaxed volume is 3.3% smaller."], "notes_on_the_results": {"notes": ["Relaxed TaV₂: space group Fd-3m, 6 atoms in the primitive cell, 14.80 Å³ per atom, 10.58 g/cm³", "Neighbours: Ta has 12 V at 2.94 Å and 4 Ta at 3.07 Å. V has 6 V at 2.50 Å and 6 Ta at 2.94 Å [icosahedron].", "Formation energy: −0.121 eV per atom, from bcc Ta (space group Im-3m) and bcc V (space group Im-3m).", "Magnetism: no moments. No lower state came from starting with parallel or opposed spins. The first, coarse run had moments, which died in the relaxation.", "Band gap (r²SCAN+rVV10): none, so it is a metal. The density of states at the Fermi level, averaged over about 0.1 eV, is 1.70 per eV per atom.", "In r²SCAN+rVV10 it is a metal with spin–orbit coupling and without it. The coupling lowers the density of states at the Fermi level by 0.33 per eV per atom, to 1.37.", "In r²SCAN+rVV10 the coupling lowers the formation energy by 0.008 eV per atom, to −0.129."]}, "run_times": {"this_calculation": ["r²SCAN+rVV10 single point, 11 runs: from 4 s (6 atoms, 7×7×7 k-mesh, light settings) to 25 s (12 atoms, 216 k-points, spin-polarised, light settings) on 4 vCPUs, summing to 1.7 min.", "r²SCAN+rVV10 single point (12 atoms, 256 k-points, spin-polarised, light settings): 10 s on 16 vCPUs (AMD EPYC).", "r²SCAN+rVV10 relaxation, 2 runs (6 atoms, 432 k-points, spin-polarised, 5 steps): 9 to 12 s each on 4 vCPUs.", "r²SCAN+rVV10 single point with band energies (6 atoms, 8×8×8 k-mesh, bands at 96 k-points): 5 s on 4 vCPUs (AMD EPYC).", "r²SCAN+rVV10 single point with density of states (6 atoms, 6×6×6 k-mesh, 12×12×12 k-mesh for the density of states): 6 s on 4 vCPUs (Intel Xeon).", "r²SCAN+rVV10+SOC single point with density of states (6 atoms, 6×6×6 k-mesh, 12×12×12 k-mesh for the density of states): 7 s on 16 vCPUs (AMD EPYC).", "Together these used 13 vCPU-minutes."]}}